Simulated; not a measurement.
{"formula": "K2VF5", "space_group": "Immm", "property": "magnetic ground state among collinear orders", "method": {"name": "r²SCAN+U (U = 1 eV on V)", "program": "dft", "known_error": "On oxides and halides with a U in our tests, it told rightly whether a magnet has a net moment or is an antiferromagnet in 158 of 184, missed measured ordered moments by 0.3 μB on average, and gave an order to 10 of 11 that really have none. Its competing phases and elements may have used any of our builds. Put on one zero, their energies agreed within 0.13 meV per atom in nine of ten, but about one magnetic run in fifty ended in another state."}, "notes": ["The moments are spins alone, and a site's is that within a sphere whose radius is about 0.4 of its atom's shortest bond.", "In our tests on five chlorides and bromides, the gap in r²SCAN with a U was up to 1.5 eV too narrow. We have tested no fluoride, whose gap may be several eV too narrow."], "caution": "Some of these results are doubtful; see the notes after them.", "structure": {"cell": {"a": 4.028, "b": 5.904, "c": 11.104}, "sites": [["K", "4i", 0, 0, 0.331], ["V", "2a", 0, 0, 0], ["F", "2b", 0, 0.5, 0.5], ["F", "8l", 0, 0.2275, 0.1235]], "relaxed_in": "r²SCAN+U (U = 1 eV on V)", "starting_structure": "a calculated one from the Alexandria database"}, "values": {"magnetic_order": "antiferromagnetic", "kind_of_order_is_decided_in_this_method": true, "net_moment_μB_per_formula_unit": 0.0, "site_moments_μB": {"V": [1.53, -1.53]}, "list_of_orders": [{"order": "the ground state's order (spins opposed in all of the V–V pairs at 4.04 Å, all at 5.90 Å and half at 6.60 Å)", "energy_meV_per_magnetic_atom": -12.0}, {"order": "spins opposed in all of the V–V pairs at 4.04 Å, none at 5.90 Å and half at 6.60 Å", "energy_meV_per_magnetic_atom": -12.0}, {"order": "parallel spins", "energy_meV_per_magnetic_atom": 0}, {"order": "spins opposed in none of the V–V pairs at 4.04 Å, all at 5.90 Å and half at 6.60 Å", "energy_meV_per_magnetic_atom": 0.0}]}, "ground_state": {"method": "r²SCAN+U", "program": "dft", "energy_above_hull_meV_per_atom": 5}, "notes_on_the_results": {"notes": ["By their coarse meshes of k-points, the list's energies can be several meV off.", "Spins are opposed in all of the V–V pairs at 4.03 Å. The spins form alternating (110) layers, 3.3 Å apart. The pairs that F bridges at over 140° are V–F–V at 4.03 Å (180°), all opposed.", "This is the lowest state found from six collinear starts. The list's distances and energies, per V, are from rougher runs with fewer k-points, on the structure relaxed from parallel spins. With the two compared states relaxed and with the full k-points, this state lies 12.2 meV per V below parallel spins. The list leaves out further states, from 0.0 up.", "The electrons with a U may settle in several states, and this is the lowest that a search found in this cell. A run that starts from free atoms' orbitals, with high parallel spins, ends instead in another insulating state. That lies 20 meV per atom above the lowest state that a search of the orbitals finds, with both on a starting guess that a learned potential had relaxed and DFT hadn't."]}}